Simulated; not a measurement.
{"formula": "KPuO2", "space_group": "R-3m", "property": "magnetic ordering temperature, exchange couplings and magnons", "method": {"name": "r²SCAN+U (U = 1 eV on Pu) fit to collinear orders' energies, with a classical Monte Carlo", "program": "The DFT code and UppASD 6.0.2", "known_error": "Our tests had too few crystals with such spins to give its error."}, "notes": ["These values belong to the calculated collinear order, which may well not be the real one, and another order would have others.", "The couplings are from the energies of collinear orders, with the relaxed crystal held. 16 runs were made, in cells of up to 16 atoms. The k-meshes have 36 to 100 points. The order's distortion, which is averaged out of the structure, is left out of these runs too. It lowers the calculated order, so the model can understate that order's stability and its ordering temperature.", "The Curie–Weiss temperature is much rougher than an ordering temperature, and can have the wrong sign where couplings compete.", "With the same couplings, quantum spins S would have mean-field and Curie–Weiss temperatures (S + 1)/S times as large as these classical ones.", "With a U the couplings and magnons may still be too strong. Classical spins order too low, which can hide that in the temperature.", "The remaining notes are on the crystal's structure and ground state.", "With spin–orbit coupling a gap in r²SCAN+U is usually too narrow, so it needn't be nearer the real one than the gap without.", "r²SCAN+U can choose the wrong magnetic order, or give one to a crystal that really has none."], "caution": "Some of these results are doubtful; see the notes after them.", "structure": {"cell": {"a": 3.61, "c": 18.593}, "sites": [["K", "3a", 0, 0, 0], ["Pu", "3b", 0, 0, 0.5], ["O", "6c", 0, 0, 0.2304]], "relaxed_in": "r²SCAN+U (U = 1 eV on Pu)", "starting_structure": "a calculated one from the Alexandria database"}, "values": {"neel_temperature_K": null}, "ground_state": {"method": "r²SCAN+U", "program": "dft", "energy_above_hull_meV_per_atom": 0, "magnetic_order": "antiferromagnetic"}, "notes_on_the_results": {"notes": ["The fit is too poor for any of the figures below to be given as a value. Such a misfit comes from couplings of more than two spins, from orbitals that are filled differently in different orders, or from longer couplings than could be fitted.", "They are fitted to E = −Σ J e·e over pairs of unit vectors, so a positive J favours parallel spins. There are 5 couplings, out to 7.5 Å, which take in those of longer bonds. Of the couplings, 4 are too small to tell from none, and taken as none. The fit misses the energies by 0.51 meV per spin, where those energies span 4.7 meV per spin. The spins are Pu 5.0 μB, by the orders' net moments. Spin–orbit coupling is left out, and the functional describes the f moments of Pu badly, so what follows may be far from the truth.", "The chief couplings in meV, each with the first atom's number of such neighbours and how their spins lie: Pu–Pu −0.79 (6 at 3.61 Å, 67% opposed).", "All of one atom's couplings add up to: Pu +1.58 meV. In such a sum each counts as positive where it favours this order. In the model, parallel spins lie 3.2 meV per spin above this order, with the structure held.", "Cooled in UppASD, the model ends in a spiral or canted state, 0.40 meV per spin below this order. That gain is 33.3% of the cooled state's energy. In that state the Pu–Pu pairs at 3.61 Å that are parallel in this order have a mean cosine of −0.50, and the Pu–Pu pairs at 3.61 Å that are opposed in this order have a mean cosine of −0.50. The gain is under twice what the fit misses its own energies by, so it doesn't show which state is really lower.", "In a classical Monte Carlo (UppASD) the cooled state orders at 2.8 K, against 9.2 K in mean field. That state isn't the collinear order that was calculated. In one direction its order has next to no stiffness, since its layers or chains are hardly coupled or since couplings cancel, and a lone layer or chain of such spins never quite orders. So the Monte Carlo's figure is only an estimate: the temperature at which the order spreads across the finite sample that was simulated, or across one of its layers. Whether and where the real crystal orders would depend on its anisotropy and on quantum fluctuations, which are left out. The Curie–Weiss temperature is −18 K for these classical spins.", "The remaining notes are on the crystal's structure and ground state.", "The ground state's moments on plutonium are the spins alone, without the orbital moments that spin–orbit coupling brings. The real moments on plutonium, and their order, may be quite different, or they may vanish.", "An order of the f orbitals strains the crystal by up to 0.8%, which is averaged out in the structure that is given."]}, "run_times": {"this_property": ["r²SCAN+U single point, 16 runs (spin-polarised): from 35 s (8 atoms, 72 k-points) to 4.7 min (16 atoms, 48 k-points) on 4 vCPUs (Intel Xeon), summing to 42 min.", "UppASD, classical Heisenberg Monte Carlo temperature scan with the model's ground state (2 spins and 6 couplings per cell, supercells of some thousands of spins): 52 s on 16 vCPUs (Intel Xeon).", "Together these used 3.1 vCPU-hours."]}}